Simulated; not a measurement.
{"formula": "MoPd5Au2", "space_group": "I4/mmm", "property": "Mössbauer parameters", "of": {"nucleus": "197Au"}, "method": {"name": "r²SCAN", "program": "dft", "known_error": "Those of linear gold(I) were 11 to 38% too small, and those of square-planar gold(III) up to 1.9 mm/s off, most of all where the measured one is near zero. These runs use the DFT code's usual PAW data, as the ground state did."}, "notes": ["The hyperfine field rests on the calculated magnetic order, leaves out its orbital and dipolar parts, which can be as large, and isn't given as a value. It has hardly been tested at this nucleus, and may be several times off.", "Spin–orbit coupling is left out, which can move the gradients at and beside Au. In our tests it moved some heavy elements' by next to nothing, and Bi's in Bi₂Se₃ by over half.", "The gradients are those of the magnetic state, whose order, uneven filling of the orbitals or slight distortion can give a site a gradient or an asymmetry that the structure's symmetry forbids.", "The remaining notes are on the crystal's structure and ground state.", "r²SCAN can give a metal moments that are too large, or that the real one lacks, and can choose the wrong order."], "structure": {"cell": {"a": 3.971, "c": 15.789}, "sites": [["Mo", "2a", 0, 0, 0], ["Pd", "2b", 0, 0, 0.5], ["Pd", "8g", 0, 0.5, 0.1176], ["Au", "4e", 0, 0, 0.2529]], "relaxed_in": "r²SCAN", "starting_structure": "a calculated one from the Alexandria database"}, "values": {"sites": {"Au": {"isomer_shift_mm_per_s": null, "quadrupole_splitting_mm_per_s": 0.21, "Vzz_1e21_V_per_m2": 1.96, "asymmetry": 0.16, "Vzz_axis": "along c", "contact_hyperfine_field_T": null}}}, "ground_state": {"method": "r²SCAN", "program": "dft", "energy_above_hull_meV_per_atom": 23, "magnetic_order": "antiferromagnetic"}, "notes_on_the_results": {"notes": ["The parameters are for atoms at rest. Velocities are for the γ ray of 77.3 keV. The splitting has the sign of eQVzz, for the ground level's tabulated quadrupole moment Q of +547 mb (Stone, IAEA, INDC(NDS)-0833, 2021).", "At Au the isomer shift comes out as +0.60 mm/s.", "At Au, a coarser mesh of k-points changes the quadrupole splitting by 0.01 mm/s.", "At Au the calculation gives a contact hyperfine field of size 4.5 T.", "By Löwdin's projections in the DFT code, Au's d orbitals hold 9.75 electrons, and dxy + dx²−y² − (dxz + dyz)/2 − dz² is 0.00, with z along the axis of Vzz. These counts move charge from anions to cations, so they compare only between sites with like neighbours, and to about 0.03 electron. A positive imbalance makes Vzz more positive, but uneven p orbitals, which aren't counted, often outweigh it.", "The isomer shift is against a source in Pt, from the density at the nucleus by a straight line that is fitted to the measured shifts of 12 sites. It misses those by nearly a fifth of their range, so the shift isn't given as a value."]}, "run_times": {"this_property": ["r²SCAN single point with electric field gradients (16 atoms, 768 k-points, spin-polarised): 3.1 min on 16 vCPUs (Intel Xeon).", "r²SCAN single point with electric field gradients on a coarser k-mesh as a check (16 atoms, 420 k-points, spin-polarised): 2.1 min on 16 vCPUs (Intel Xeon).", "r²SCAN single point (16 atoms, 400 k-points, spin-polarised): 1.9 min on 16 vCPUs (AMD EPYC).", "Together these used 1.9 vCPU-hours."]}}